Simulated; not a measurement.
{"formula": "BaVSe3", "space_group": "P6_3/mmc", "property": "surface energy and work function", "of": {"face": "(1 0 -1 0)", "termination": "BaSe, with 2 Se at 1.01 Å beneath it as cut"}, "method": {"name": "r²SCAN on a slab", "program": "dft", "known_error": "In our r²SCAN tests on four faces of Fe and Ni, work functions were 0.25 to 1.0 eV too low, and Fe's mean surface energy matched measurement; other magnets' are untested."}, "notes": ["The slab was started in the crystal's magnetic order, and no other was tried at the face.", "The surface stress is rough: in our test on one face of a metal, it went from 0.8 to 1.9 N/m with the mesh and the thickness.", "The moments are sizes, for each element's outermost atoms, however deep those lie. Each is within a sphere whose radius is about 0.4 of its atom's shortest bond, so a change in that bond at the face changes the value by that alone.", "The cut breaks 19.0 Ba–Se (3.49 to 3.62 Å) bonds per nm², for the two new faces together.", "The slab is bare and stoichiometric. A learned potential (PET-OMat) chose its cut and starting positions, from which r²SCAN relaxed it, with its middle held. A reconstruction may have been missed, and no other thickness was tried.", "The remaining notes are on the crystal's structure and ground state.", "A real form can lie above another if it is made at high pressure or temperature. DFT can also misrank two forms, as r²SCAN puts rutile above anatase, and hcp Co above bcc.", "Without a U, r²SCAN can turn an insulating sulfide or selenide with moments into a metal, as r²SCAN did GaV₄S₈ in our tests, though most such metals had no gap in HSE06 either.", "r²SCAN can give a metal moments that are too large, or that the real one lacks, and can choose the wrong order."], "caution": "Some of these results are doubtful; see the notes after them.", "values": {"surface_energy_J_per_m2": 0.29, "work_function_eV": 4.1, "tensile_surface_stress_averaged_over_directions_N_per_m": 0.8, "outer_atoms_move_out_from_slab_middle_A": {"Se": 0.02, "Ba": -0.38}, "moment_within_spheres_of_topmost_atoms_μB": {"V": 1.45}, "their_moment_within_spheres_in_the_crystal_μB": {"V": 1.45}}, "structure": {"cell": {"a": 6.983, "c": 6.024}, "sites": [["Ba", "2c", "1/3", "2/3", 0.25], ["V", "2a", 0, 0, 0], ["Se", "6h", 0.8333, 0.6666, 0.25]], "relaxed_in": "r²SCAN", "starting_structure": "a measured one from the Crystallography Open Database", "slab": {"atoms": 20, "thickness_A": 12.1, "surface_cell": {"a": 6.02, "b": 6.98, "gamma": 90.0}}}, "ground_state": {"method": "r²SCAN", "program": "dft", "energy_above_hull_meV_per_atom": 21, "magnetic_order": "ferromagnetic"}, "notes_on_the_results": {"notes": ["The atoms of so soft a crystal can stay where the learned potential left them, with forces under the limit, so the outer atoms' moves are unsure.", "The remaining notes are on the crystal's structure and ground state.", "Another structure of this formula, one from the Materials Project in space group Cmc2_1, lies 15 meV per atom below the crystal."]}, "run_times": {"this_property": ["The learned potential PET-OMat, first guess at the structure, which DFT may not use (10 atoms): 13 s on 4 vCPUs (Intel Xeon).", "The learned potential PET-OMat, screening and relaxations of candidate slabs, 3 runs (at most 96 atoms): from 48 s (1 face) to 4.6 min (12 faces) on 16 vCPUs, summing to 7.1 min.", "r²SCAN relaxation in a fixed cell, 3 runs (spin-polarised, cell with vacuum): from 45 s (20 atoms, 36 k-points, 5 steps) to 8.1 min (40 atoms, 18 k-points, 10 steps) on 16 vCPUs (AMD EPYC), summing to 13 min.", "r²SCAN single point, 6 runs (spin-polarised): from 47 s (10 atoms, 792 k-points) to 4.5 min (40 atoms, 32 k-points, cell with vacuum) on 16 vCPUs (AMD EPYC), summing to 13 min.", "Together these used 8.7 vCPU-hours.", "These runs were for 3 cuts of its faces together."]}}